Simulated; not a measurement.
{"formula": "KPb2Cl5", "space_group": "P2_1/c", "property": "a calculation that gave no result", "of": "the electronic and static permittivities, Born charges and optical vibrations at Γ", "method": {"name": "the dielectric response, starting from the crystal as relaxed in HSE06", "program": "our DFT code", "in_general": "Perturbation theory gives the electronic permittivity and Born charges, without dispersion corrections. Where it can't take the ground state's functional, the crystal is relaxed in another. Harmonic vibrations give the ions' part. Against measurements, r²SCAN's electronic permittivity was typically 5% off (HSE06's 2%), at worst 31% high or 66% low, and the top frequency 3%. Across 120 crystals, r²SCAN's static permittivity was typically 4% off below 20, and 21% above. Our DFT code gives the electrons' response and force constants. A repeat uses VASP. Our own scripts take slopes where VASP gives only forces or Berry phases, impose symmetry and sum rules, find the modes, and apply Gonze and Lee's formulas."}, "notes": ["Its times may leave out other runs that it had begun."], "structure": {"cell": {"a": 8.906, "b": 8.146, "c": 12.665, "beta": 90.33}, "sites": [["K", "4e", 0.0125, 0.0474, 0.3274], ["Pb", "4e", 0.243, 0.5631, 0.4958], ["Pb", "4e", 0.5137, -0.0138, 0.3261], ["Cl", "4e", 0.0399, 0.1769, 0.0787], ["Cl", "4e", 0.2641, 0.6871, 0.7169], ["Cl", "4e", 0.26, 0.1458, 0.8104], ["Cl", "4e", 0.2824, 0.5433, 0.9968], ["Cl", "4e", 0.4588, 0.1612, 0.1025]], "relaxed_in": "HSE06", "starting_structure": "a measured one from the Crystallography Open Database"}, "notes_on_the_results": {"notes": ["It was stopped before it finished."]}, "run_times": {"this_calculation": ["Our DFT code, HSE06 DFPT Γ-point phonons with their ground state, unfinished (32 atoms, 4 k-points): 5.0 h on 16 vCPUs (AMD EPYC)."]}}